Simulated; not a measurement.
{"material": "Fd-3m LiGa(110) on P4/mbm Nb₃B₂(100)", "family": "joints between two conductors", "design": {"substrate": "Nb3B2", "film": "LiGa", "fit": 1}, "method": "One abrupt interface between two stoichiometric slabs in vacuum, at 0 K, with the film strained to the substrate. Indices are on the axes of each space group's standard setting. Each crystal was relaxed beforehand in r²SCAN+rVV10 in VASP. The learned potential PET-MAD ranked its faces and endings, and with D3 chose the arrangement, and but for magnetic metals and some other magnets set the film's thinning and inner displacements and each slab's far face, which DFT holds as they are. r²SCAN+rVV10 in our DFT code (PAW, 480 eV, dipole correction) relaxed up to 6 Å on each side of the interface, and the same atoms of each slab alone, for up to three pairs of endings. The values are those of the pair with the highest work of separation less the cost of its two cuts, which is the potential's less what the bare slabs gain in DFT.", "check_against_measurements": {"summary": "The works were compared with published values for 30 pairs. The 6 pairs of solid elements, whose values rest on estimated surface energies, were 0.27 J/m² off (root mean square), but the 24 of a metal on a carbide, nitride or boride, mostly measured as liquid drops and then raised by 28% (the median by which the solid metals' calculated surface energies exceed their liquids' measured surface tensions), were 1.3 J/m² too high on average, and their differences hardly beat predicting none (1.15 against 1.26 J/m²). The work functions of 41 faces, nearly all of elements, were 0.31 eV off, and 0.11 eV too low on average. Works between other compounds, and the distance, are unchecked. About a fifth of the library was added after this comparison: most of its magnets, ordered alloys and semimetals, every crystal of over 24 atoms, and those with Pr, Nd or a noble gas.", "properties": {"work of separation": {"bar": "missed, with an error in a change of 1.18 J/m², against a bar of 0.45 and 1.44 for predicting no change", "least_change_taken_as_resolved": "1.45 J/m²"}, "contact potential": {"bar": "missed, with an error in a change of 0.41 eV, against a bar of 0.30 and 0.82 for predicting no change", "least_change_taken_as_resolved": "0.45 eV"}}}, "warnings": ["Nothing tests whether the two crystals would react, or whether this interface could be grown. Other faces, endings or oxygen contents can give very different values."], "caution": "Some of these results are doubtful; see the notes after them.", "substrate": {"formula": "Nb3B2", "space_group": "P4/mbm", "lattice_lengths_A": [6.195, 6.195, 3.289], "face": "(100)", "cells_in_the_ending": 1, "outer_planes_before_relaxing": "Nb, B at 0.5 Å, Nb at 1.1 Å, B at 1.8 Å", "bare_work_function_eV": 3.96}, "film": {"formula": "LiGa", "space_group": "Fd-3m", "lattice_lengths_A": [6.139, 6.139, 6.139], "face": "(110)", "cells_in_the_ending": 1, "outer_planes_before_relaxing": "Li₂Ga₂, Li₂Ga₂ at 2.2 Å", "note": "The lattice lengths are the unstrained crystal's, and the bare levels the strained film's.", "bare_work_function_eV": 4.07}, "fit": "3 cells of LiGa(110) on 4 of Nb₃B₂(100), with [001] along [010], in 81.5 Å² and 152 atoms; the film is strained by +1.0% and +0.9% in the plane and −0.1% along its normal", "values": {"work_of_separation_J_per_m2": 2.73, "shortest_distance_across_A": 2.3, "contact_potential_eV": 0.11}, "standard_errors": {"work_of_separation_J_per_m2": 0.13, "contact_potential_eV": 0.28, "shortest_distance_across_A": 0.02}, "definitions": {"work_of_separation_J_per_m2": "The energy to part the interface into two relaxed slabs, with the film still strained.", "shortest_distance_across_A": "The shortest distance between an atom of the substrate and one of the film.", "contact_potential_eV": "The film's work function less the substrate's, on the bare faces that join.", "standard_errors": "Rough allowances for tied endings, a field in a slab, charge in r²SCAN's bands or a semimetal's gap on the k-mesh. They aren't statistical, and leave out the method's own error."}, "search": ["the learned potential PET-MAD, with D3's dispersion, relaxed 30 placings of 3 pairs of endings, and has a work of separation of 3.02 J/m² for this one", "Nb₃B₂ ends, before relaxing and in one cell of its face, in Nb, B at 0.5 Å, Nb at 1.1 Å, B at 1.8 Å", "LiGa ends, before relaxing and in one cell of its face, in Li₂Ga₂, Li₂Ga₂ at 2.2 Å"], "other_endings": ["in the same DFT with Nb₃B₂ ending in B, Nb at 0.5 Å, Nb at 1.3 Å, B at 1.8 Å, which ranks 0.09 J/m² behind: contact potential −0.45 eV and work of separation 2.98 J/m² (its joined cell's furthest atom, of Li, moved 1.65 Å; less sure, for a rearranged joined cell)", "in the same DFT with Nb₃B₂ ending in Nb, B at 0.7 Å, Nb at 1.1 Å, Nb at 2.0 Å, which ranks 0.47 J/m² behind: contact potential +0.62 eV and work of separation 2.57 J/m² (its joined cell's furthest atom, of Li, moved 1.46 Å; less sure, for a rearranged joined cell)", "another pair of endings ties with the first, in this ranking or in the potential's alone, so its values could have come first"], "bonding": "shortest distance across 2.30 Å (Ga–B, the film's atom first); contacts within 1.17 times their covalent radii and 0.7 Å of both atoms' shortest: Ga–B 2.5 per nm² at 2.30 Å, Li–B 11.0 per nm² at 2.30–2.46 Å, Ga–Nb 18.4 per nm² at 2.68–2.95 Å, Li–Nb 23.3 per nm² at 2.70–3.14 Å", "structure": {"cell_A": [[0.0, 6.195, 0.0], [-13.156, 0.0, 0.0], [0.0, 0.0, 38.4]], "symbols": "Nb B Nb B Nb Nb B Nb B Nb Nb B Nb B Nb Nb B Nb B Nb Nb B Nb B Nb Nb B Nb B Nb Nb B Nb B Nb Nb B Nb B Nb Nb B Nb B Nb Nb B Nb B Nb Nb B Nb B Nb Nb B Nb B Nb Nb B Nb B Nb Nb B Nb B Nb Nb B Nb B Nb Nb B Nb B Nb Li Li Ga Ga Li Li Ga Ga Li Li Ga Ga Li Li Ga Ga Li Li Ga Ga Li Li Ga Ga Li Li Ga Ga Li Li Ga Ga Li Li Ga Ga Li Li Ga Ga Li Li Ga Ga Li Li Ga Ga Li Li Ga Ga Li Li Ga Ga Li Li Ga Ga Li Li Ga Ga Li Li Ga Ga Li Li Ga Ga", "substrate_atoms": 80, "positions_from_the_learned_potential_A": [[-8.22, 0.94, 7.13], [-9.87, 5.63, 7.62], [-9.87, 3.1, 7.94], [-9.87, 0.74, 8.8], [-8.22, 5.1, 9.22], [-8.22, 2.0, 10.06], [-9.87, 3.75, 10.51], [-9.87, 0.01, 11.18], [-9.87, 2.44, 11.82], [-8.22, 4.2, 12.27], [-8.22, 1.11, 13.15], [-9.87, 5.55, 13.6], [-9.87, 3.1, 14.24], [-9.87, 0.65, 14.91], [-8.22, 5.1, 15.35], [-8.22, 2.0, 16.23], [-9.87, 3.79, 16.64], [-9.86, 0.04, 17.41], [-9.87, 2.51, 17.88], [-8.25, 4.19, 18.34], [-4.93, 0.94, 7.13], [-6.58, 5.63, 7.62], [-6.58, 3.1, 7.94], [-6.58, 0.74, 8.8], [-4.93, 5.1, 9.22], [-4.93, 2.0, 10.06], [-6.58, 3.75, 10.51], [-6.58, 0.01, 11.18], [-6.58, 2.44, 11.82], [-4.93, 4.2, 12.27], [-4.93, 1.11, 13.15], [-6.58, 5.54, 13.6], [-6.58, 3.1, 14.25], [-6.58, 0.64, 14.92], [-4.94, 5.08, 15.35], [-4.93, 1.99, 16.23], [-6.59, 3.8, 16.68], [-6.56, 0.01, 17.41], [-6.6, 2.47, 17.89], [-4.93, 4.12, 18.35], [-1.64, 0.94, 7.13], [-3.29, 5.63, 7.62], [-3.29, 3.1, 7.94], [-3.29, 0.74, 8.8], [-1.64, 5.1, 9.22], [-1.64, 2.0, 10.06], [-3.29, 3.75, 10.51], [-3.29, 0.01, 11.18], [-3.29, 2.44, 11.82], [-1.64, 4.2, 12.27], [-1.64, 1.11, 13.15], [-3.29, 5.54, 13.6], [-3.29, 3.09, 14.26], [-3.29, 0.64, 14.91], [-1.64, 5.08, 15.35], [-1.64, 1.99, 16.23], [-3.29, 3.78, 16.68], [-3.29, 0.0, 17.4], [-3.29, 2.43, 17.91], [-1.65, 4.12, 18.35], [-11.51, 0.94, 7.13], [-0.0, 5.63, 7.62], [-13.16, 3.1, 7.94], [-0.0, 0.74, 8.8], [-11.51, 5.1, 9.22], [-11.51, 2.0, 10.06], [-0.0, 3.75, 10.51], [-13.16, 0.01, 11.18], [-13.16, 2.44, 11.82], [-11.51, 4.2, 12.27], [-11.51, 1.11, 13.15], [-13.16, 5.54, 13.6], [-13.16, 3.1, 14.25], [-13.16, 0.64, 14.92], [-11.51, 5.1, 15.35], [-11.51, 2.0, 16.23], [-13.15, 3.8, 16.68], [-0.02, 0.01, 17.41], [-13.13, 2.47, 17.9], [-11.48, 4.19, 18.34], [-12.06, 5.14, 31.26], [-1.1, 3.32, 31.27], [-1.09, 0.44, 31.02], [-12.06, 1.83, 31.02], [-1.09, 1.94, 28.84], [-12.06, 0.33, 28.84], [-12.06, 3.48, 28.91], [-1.09, 4.98, 28.91], [-12.06, 5.0, 26.69], [-1.09, 3.47, 26.69], [-1.09, 0.35, 26.69], [-12.05, 1.92, 26.69], [-1.05, 1.94, 24.41], [-12.11, 0.33, 24.44], [-12.04, 3.51, 24.5], [-1.1, 4.95, 24.5], [-11.91, 4.98, 22.13], [-1.31, 3.55, 22.12], [-1.02, 0.29, 22.36], [-12.14, 1.94, 22.36], [-1.63, 1.41, 19.21], [-11.51, 1.26, 19.17], [-12.96, 3.03, 20.19], [-0.2, 5.63, 20.08], [-3.29, 5.14, 31.26], [-5.48, 3.32, 31.27], [-5.48, 0.44, 31.02], [-3.29, 1.83, 31.02], [-5.48, 1.94, 28.84], [-3.29, 0.33, 28.84], [-3.29, 3.48, 28.91], [-5.48, 4.98, 28.91], [-3.28, 5.0, 26.69], [-5.48, 3.47, 26.69], [-5.48, 0.35, 26.69], [-3.28, 1.92, 26.69], [-5.53, 1.93, 24.42], [-3.29, 0.43, 24.65], [-3.29, 3.34, 24.53], [-5.47, 4.95, 24.51], [-3.29, 5.12, 22.73], [-5.27, 3.53, 22.15], [-5.56, 0.28, 22.36], [-3.29, 1.67, 22.3], [-4.95, 1.41, 19.19], [-3.3, 5.84, 20.35], [-3.3, 3.15, 20.29], [-6.37, 5.63, 20.08], [-7.68, 5.14, 31.26], [-9.87, 3.32, 31.27], [-9.86, 0.44, 31.02], [-7.67, 1.83, 31.02], [-9.86, 1.94, 28.84], [-7.67, 0.33, 28.84], [-7.67, 3.48, 28.91], [-9.87, 4.98, 28.91], [-7.67, 5.0, 26.69], [-9.86, 3.47, 26.69], [-9.86, 0.35, 26.69], [-7.67, 1.92, 26.69], [-9.86, 1.87, 24.61], [-7.63, 0.32, 24.44], [-7.68, 3.51, 24.5], [-9.86, 5.11, 24.54], [-7.83, 4.97, 22.1], [-9.86, 3.44, 22.64], [-9.87, 0.57, 22.32], [-7.59, 1.94, 22.35], [-9.87, 2.68, 20.31], [-8.21, 1.26, 19.18], [-6.76, 3.04, 20.19], [-9.87, 5.47, 20.19]], "relaxed_positions_A": [[-8.22, 0.94, 7.13], [-9.87, 5.63, 7.62], [-9.87, 3.1, 7.94], [-9.87, 0.74, 8.8], [-8.22, 5.1, 9.22], [-8.22, 2.0, 10.06], [-9.87, 3.75, 10.51], [-9.87, 0.01, 11.18], [-9.87, 2.44, 11.82], [-8.22, 4.2, 12.27], [-8.22, 1.11, 13.15], [-9.87, 5.55, 13.61], [-9.87, 3.11, 14.25], [-9.87, 0.65, 14.92], [-8.22, 5.11, 15.36], [-8.22, 1.99, 16.24], [-9.87, 3.8, 16.65], [-9.87, 0.07, 17.39], [-9.87, 2.52, 17.91], [-8.28, 4.22, 18.37], [-4.93, 0.94, 7.13], [-6.58, 5.63, 7.62], [-6.58, 3.1, 7.94], [-6.58, 0.74, 8.8], [-4.93, 5.1, 9.22], [-4.93, 2.0, 10.06], [-6.58, 3.75, 10.51], [-6.58, 0.01, 11.18], [-6.58, 2.44, 11.82], [-4.93, 4.2, 12.27], [-4.93, 1.11, 13.15], [-6.58, 5.54, 13.62], [-6.58, 3.1, 14.26], [-6.58, 0.65, 14.93], [-4.93, 5.1, 15.36], [-4.94, 1.98, 16.23], [-6.6, 3.81, 16.7], [-6.56, 0.04, 17.39], [-6.6, 2.48, 17.93], [-4.93, 4.14, 18.35], [-1.64, 0.94, 7.13], [-3.29, 5.63, 7.62], [-3.29, 3.1, 7.94], [-3.29, 0.74, 8.8], [-1.64, 5.1, 9.22], [-1.64, 2.0, 10.06], [-3.29, 3.75, 10.51], [-3.29, 0.01, 11.18], [-3.29, 2.44, 11.82], [-1.64, 4.2, 12.27], [-1.64, 1.11, 13.15], [-3.29, 5.54, 13.61], [-3.29, 3.1, 14.26], [-3.29, 0.64, 14.92], [-1.64, 5.1, 15.36], [-1.64, 1.98, 16.23], [-3.29, 3.79, 16.7], [-3.29, 0.03, 17.38], [-3.29, 2.42, 17.94], [-1.65, 4.14, 18.35], [-11.51, 0.94, 7.13], [-0.0, 5.63, 7.62], [-13.16, 3.1, 7.94], [-0.0, 0.74, 8.8], [-11.51, 5.1, 9.22], [-11.51, 2.0, 10.06], [-0.0, 3.75, 10.51], [-13.16, 0.01, 11.18], [-13.16, 2.44, 11.82], [-11.51, 4.2, 12.27], [-11.51, 1.11, 13.15], [-13.16, 5.54, 13.62], [-13.15, 3.1, 14.26], [-13.16, 0.65, 14.93], [-11.51, 5.11, 15.36], [-11.51, 1.99, 16.24], [-13.13, 3.81, 16.7], [-0.02, 0.04, 17.39], [-13.13, 2.48, 17.93], [-11.46, 4.22, 18.37], [-12.06, 5.16, 31.33], [-1.1, 3.34, 31.35], [-1.1, 0.46, 31.09], [-12.06, 1.85, 31.09], [-1.1, 1.95, 28.91], [-12.06, 0.35, 28.91], [-12.06, 3.49, 28.98], [-1.1, 5.0, 28.98], [-12.06, 5.01, 26.76], [-1.1, 3.48, 26.77], [-1.09, 0.36, 26.76], [-12.06, 1.93, 26.76], [-1.05, 1.95, 24.46], [-12.1, 0.34, 24.47], [-12.05, 3.53, 24.54], [-1.1, 4.96, 24.56], [-11.9, 4.97, 22.11], [-1.31, 3.53, 22.13], [-1.03, 0.3, 22.38], [-12.14, 1.96, 22.36], [-1.64, 1.4, 19.19], [-11.51, 1.25, 19.18], [-13.04, 3.0, 20.17], [-0.19, 5.64, 20.11], [-3.29, 5.16, 31.33], [-5.49, 3.34, 31.35], [-5.48, 0.46, 31.09], [-3.29, 1.85, 31.09], [-5.48, 1.95, 28.91], [-3.29, 0.35, 28.91], [-3.29, 3.49, 28.98], [-5.48, 5.0, 28.98], [-3.29, 5.01, 26.76], [-5.48, 3.48, 26.77], [-5.48, 0.36, 26.76], [-3.29, 1.93, 26.76], [-5.53, 1.95, 24.47], [-3.29, 0.42, 24.68], [-3.29, 3.36, 24.62], [-5.47, 4.96, 24.57], [-3.29, 5.06, 22.75], [-5.27, 3.53, 22.15], [-5.55, 0.3, 22.38], [-3.29, 1.7, 22.37], [-4.94, 1.4, 19.19], [-3.29, 5.88, 20.39], [-3.3, 3.11, 20.27], [-6.38, 5.64, 20.11], [-7.68, 5.16, 31.33], [-9.87, 3.34, 31.35], [-9.87, 0.46, 31.09], [-7.68, 1.85, 31.09], [-9.87, 1.95, 28.91], [-7.68, 0.35, 28.91], [-7.68, 3.49, 28.98], [-9.87, 5.0, 28.98], [-7.67, 5.01, 26.76], [-9.87, 3.48, 26.77], [-9.87, 0.36, 26.76], [-7.67, 1.93, 26.76], [-9.87, 1.88, 24.67], [-7.63, 0.34, 24.46], [-7.68, 3.53, 24.54], [-9.87, 5.13, 24.62], [-7.84, 4.97, 22.1], [-9.87, 3.47, 22.7], [-9.87, 0.59, 22.36], [-7.6, 1.96, 22.35], [-9.87, 2.65, 20.36], [-8.22, 1.25, 19.18], [-6.69, 3.0, 20.17], [-9.87, 5.49, 20.23]], "largest_force_eV_per_A": 0.021}, "notes_on_the_results": {"warnings": ["The joined cell has rearranged, moving an atom of Li in LiGa by 1.5 Å, and another search could end elsewhere."]}, "run_times": ["structure search with the learned potential PET-MAD and D3 (152 atoms): 329 s on 16 vCPUs (AMD EPYC).", "r²SCAN+rVV10 relaxation of a slab in our DFT code, 7 runs (72 to 152 atoms): 70 to 741 s each on 16 vCPUs (AMD EPYC, Intel Xeon).", "r²SCAN+rVV10 single point of a slab in our DFT code, 3 runs (152 atoms): 154 to 234 s each on 60 vCPUs (AMD EPYC).", "r²SCAN+rVV10 single point of a slab in our DFT code, 4 runs (72 to 80 atoms): 43 to 137 s each on 16 vCPUs (AMD EPYC, Intel Xeon)."]}